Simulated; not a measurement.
{"formula": "InGaAs2", "space_group": "P-4m2", "property": "point defect", "of": {"defect": "interstitial Ga"}, "method": {"name": "HSE06 supercell at one k-point, with the atoms held where r²SCAN+rVV10 left them after a search in PBEsol, and corrected for its size", "program": "VASP 6.6.1, with our DFT code for the band gap and the permittivities, our DFT code for the step to the valence-band top, and pydefect 0.10.1 for the correction", "known_error": "This sort of defect wasn't checked systematically, but donors' levels deeper than 0.1 eV were 0.3 eV from measured ones on average, and anion vacancies' 0.5 eV. Any check of this hybrid's levels against measurement, here or in the notes, used r²SCAN's step from the supercell's highest filled level to the valence-band top. None was repeated with the hybrid's own step, which is used here. That step is calculated in our DFT code, and is taken to be the same in VASP."}, "caution": "Some of these results are doubtful; see the notes after them.", "values": {"host_band_gap_eV": 0.7, "stable_charges": [3, 2, 1, 0], "further_charges_may_be_stable": true, "transition_levels": [{"charges": "+3/+2", "above_valence_band_eV": 0.02, "below_conduction_band_eV": 0.68}, {"charges": "+2/+1", "above_valence_band_eV": 0.08, "below_conduction_band_eV": 0.62}, {"charges": "+1/0", "above_valence_band_eV": 0.7, "below_conduction_band_eV": 0.0, "kind": "shallow donor"}]}, "structure": {"cell": {"a": 4.136, "c": 5.898}, "sites": [["In", "1a", 0, 0, 0], ["Ga", "1c", 0.5, 0.5, 0.5], ["As", "2g", 0, 0.5, 0.2702]], "relaxed_in": "r²SCAN+rVV10", "starting_structure": "a calculated one from the Materials Project"}, "ground_state": {"method": "r²SCAN+rVV10", "program": "our DFT code", "energy_above_hull_meV_per_atom": 23, "magnetic_order": "none"}, "notes_on_the_results": {"notes": ["Charges from +3 to +1 were calculated, in a supercell of 48 atoms whose images lie 11.0 Å apart. There, at one mean-value k-point, away from Γ, VASP relaxed eight defect structures with PBEsol, and then, with r²SCAN+rVV10, the best at each charge that the defect held. A relaxation stops, often at its first step in the second functional, once it is predicted to gain under 4 meV more in the first or 8 meV in the second, and that gain is counted. One that runs out of steps may have up to 50 meV left. The size correction (after Kumagai and Oba) uses a static permittivity of 14.7 to 15.3 by axis. Across a direct gap of only 0.37 eV that permittivity may be too large, and so the correction too small.", "VASP then ran HSE06 on three of the defect's structures and on the perfect cell, with the atoms held. Those are the states that were stable in r²SCAN or might become so, and the hybrid hasn't tested any other charge. The valence-band top is the perfect cell's highest level, moved by HSE06's own step from its k-point to the true top, and the gap of 0.7 eV is HSE06's by our DFT code. The step from the perfect cell's highest filled level to the valence-band top is 0.54 eV, by two HSE06 runs in our DFT code on r²SCAN+rVV10's structures: the perfect supercell at its one k-point, and the crystal's own cell on a k-mesh. Having only one k-point shifts that level, usually downwards through the exact exchange, and counting the step from it cancels that error.", "As the Fermi level rises through the gap, the defect's charge goes from +3 to +2, then +1, then 0. (+3/+2) lies 0.02 eV above the valence-band top and 0.68 eV below the conduction-band bottom. (+2/+1) lies 0.08 eV above the valence-band top and 0.62 eV below the conduction-band bottom. (+1/0) is shallow: no supercell had that charge, and a hydrogen-like model with a calculated band mass of 0.058 free-electron masses binds it by under 0.01 eV. No negative state was found to be stable in the gap.", "Counting from the valence-band top, the study from r²SCAN+rVV10's energies, in the same gap, has (+2/+1) at 0.03 eV; (+1/0) shallow, under 0.01 eV from the conduction-band bottom by a hydrogen-like model.", "At a charge of +3, it has 4 As at 2.48 Å. At a charge of +2, with one unpaired electron and 32% of the atoms' spin on one Ga, it has 4 As at 2.53 Å, 4 Ga at 3.04 Å and 1 In at 3.08 Å. At a charge of +1, it has 4 As at 2.68 Å, 2 Ga at 2.96 to 3.00 Å and 4 In at 3.03 Å.", "No run was made at a charge of 0, so a deeper state there isn't ruled out. No run was made at a negative charge, since the search stops where PBEsol shows no level of the defect's own for more electrons, so such a state isn't ruled out. That near the valence-band top, and at so high a charge, (+3/+2) and (+2/+1) may not lie in the gap at all, given the error of the correction for the cell's size.", "Each charge's spin was chosen in PBEsol, at a k-point that splits degenerate levels, so a higher one may be the true one. Only its likeliest places were calculated, so a lower one may have been missed. With so narrow a gap in r²SCAN the bands are far from parabolic, so the band mass is rough, and so is a shallow level's depth. Only the nearest neighbours are listed, so longer bonds may be left out.", "A shallow level's depth isn't the hybrid's own, since the model takes its mass and permittivity from the study in r²SCAN. The charge +2 is stable by only 0.03 eV, which is within this method's error, so it may not be stable at all.", "The remaining notes are on the crystal's structure and ground state.", "Another structure of this formula, one from Alexandria in space group I-42d, lies 15 meV per atom below the crystal.", "In r²SCAN+rVV10, a gap as narrow as this crystal's is often half the real one, or less."]}, "run_times": {"this_property": ["Our DFT code, r²SCAN single point, 2 runs (4 atoms): 5 s (96 k-points) and 10 s (392 k-points) on 4 vCPUs (AMD EPYC).", "Our DFT code, r²SCAN single point with band energies, 4 runs (4 atoms): from 6 s (216 k-points, bands at 3 k-points) to 14 s (216 k-points, bands at 138 k-points) on 4 vCPUs (AMD EPYC), summing to 34 s.", "Our DFT code, HSE06 single point with band energies (4 atoms, 245 k-points, bands at 1 k-point): 33 s on 16 vCPUs (AMD EPYC).", "Our DFT code, r²SCAN DFPT Γ-point phonons, permittivity and Born charges with their ground state (4 atoms, 392 k-points, further k-points of its own for the field's response): 38 s on 16 vCPUs (AMD EPYC).", "pydefect, finite-size charge corrections, 14 runs: 2 to 3 s each on 4 vCPUs, summing to 35 s.", "Our DFT code, HSE06 single point of the perfect supercell for the step to the valence-band top (48 atoms, 1 k-point): 44 s on 16 vCPUs (Intel Xeon).", "Our DFT code, HSE06 single point with band edges for the step to the valence-band top (4 atoms, 180 k-points): 35 s on 16 vCPUs (Intel Xeon).", "Its runs, timed or not, include those on the perfect crystal, and the semilocal search for the defect's structures."]}}